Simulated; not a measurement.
{"formula": "Cu2MgSiSeS3", "space_group": "Cm", "property": "band gap under pressure", "method": {"name": "r²SCAN, from cells of slightly less and more volume with the shape and atoms relaxed, at 0 K", "program": "dft", "known_error": "In our tests of r²SCAN on nine mostly stiff crystals without moments, the gap's dE/d ln V was on average 1.0 eV from the measured one and its dE/dP 7 meV per GPa, though a soft crystal's error per GPa can be many times that."}, "notes": ["The remaining notes are on the crystal's structure and ground state.", "r²SCAN puts Cu's and Ag's filled d levels too high, so such a compound's gap is typically 0.6 to 1.1 eV too narrow, and can close."], "values": {"gap_slope_with_pressure_meV_per_GPa": 66.5, "gap_slope_with_log_volume_eV": -5.12, "least_direct_gap_slope_with_log_volume_eV": -5.12, "hydrostatic_bulk_modulus_GPa": 77.0}, "structure": {"cell": {"a": 7.73, "b": 7.718, "c": 6.441, "beta": 126.28}, "sites": [["Cu", "4b", 0, 0.236, 0], ["Mg", "2a", 0.4921, 0, 0.4727], ["Si", "2a", 0.9837, 0, 0.4826], ["Se", "2a", 0.3494, 0, 0.746], ["S", "2a", 0.8867, 0, 0.7336], ["S", "4b", 0.3639, 0.2769, 0.234]], "relaxed_in": "r²SCAN", "starting_structure": "a calculated one from the Open Quantum Materials Database"}, "ground_state": {"method": "r²SCAN", "program": "dft", "energy_above_hull_meV_per_atom": 15, "band_gap_eV": 1.89, "magnetic_order": "none"}, "notes_on_the_results": {"notes": ["With 2% less and more volume (steps of 0.02 in ln V), and the shape and atoms relaxed, the pressure changes by +1.61 and −1.47 GPa, which is a bulk modulus of 77.0 GPa. Each 1% of volume changes a by 0.29%, b by 0.28% and c by 0.38%, and the angles too.", "The r²SCAN gap changes by +102 meV when squeezed and by −103 meV when stretched, so dE/d ln V is −5.12 eV and dE/dP is 66.5 meV per GPa.", "The gap stays direct, so the least direct gap has nearly the same slope."]}, "run_times": {"this_property": ["r²SCAN relaxation in a fixed cell, 7 runs (8 atoms, 245 k-points): from 12 s (3 steps) to 19 s (5 steps) on 16 vCPUs (AMD EPYC), summing to 1.8 min.", "r²SCAN single point with band energies, 3 runs (8 atoms, 60 k-points): from 14 s (bands at 44 k-points) to 18 s (bands at 67 k-points) on 4 vCPUs (AMD EPYC), summing to 47 s.", "Together these used 32 vCPU-minutes."]}}